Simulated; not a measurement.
{"formula": "FePdAu2", "space_group": "P4/mmm", "property": "plasma frequency and Fermi velocity", "method": {"name": "r²SCAN", "program": "The DFT code and BoltzTraP2 26.3.1", "known_error": "In our tests on 28 metals, its plasma frequencies missed the measured ones by 13% in the median and were mostly too high, most of all in the magnets Fe and FeSn, at 1.7 and 2.6 times the measured."}, "notes": ["BoltzTraP2 interpolated the bands from 760 irreducible k-points. The sums over the Fermi surface are at 300 K, without spin–orbit coupling. The plasma frequency is Drude's, unscreened. All electrons are taken to have one mean free path λ, which isn't calculated. Correlations that make electrons heavier are left out.", "These are the figures of the magnetic order that is given, and can change much with that order.", "The remaining notes are on the crystal's structure and ground state.", "r²SCAN puts the magnetic metals Cr, Fe and Co too low in energy beside many of their compounds, so one that has been made can seem unstable, most of all where that element is among its competing phases.", "r²SCAN can give a metal moments that are too large, or that the real one lacks, and can choose the wrong order."], "structure": {"cell": {"a": 2.856, "c": 7.658}, "sites": [["Fe", "1a", 0, 0, 0], ["Pd", "1b", 0, 0, 0.5], ["Au", "2h", 0.5, 0.5, 0.2389]], "relaxed_in": "r²SCAN", "starting_structure": "a calculated one from the Alexandria database"}, "values": {"plasma_frequency_eV": 6.04, "rms_fermi_velocity_1e5_m_per_s": 7.01, "resistivity_times_mean_free_path_1e-16_ohm_m2": 10.8, "lowest_plasma_frequency_eV": 5.77, "highest_plasma_frequency_eV": 6.17, "resistivity_times_mean_free_path_along_best_axis_1e-16_ohm_m2": 9.59, "resistivity_times_mean_free_path_along_worst_axis_1e-16_ohm_m2": 14.3, "spin_polarisation_of_current_percent": 46}, "ground_state": {"method": "r²SCAN", "program": "dft", "energy_above_hull_meV_per_atom": 57, "magnetic_order": "ferromagnetic"}, "notes_on_the_results": {"notes": ["The plasma frequency is 6.17 eV in the ab plane and 5.77 along c, with a root mean square of 6.04.", "The resistivity times λ is 9.59 × 10⁻¹⁶ Ω m² in the ab plane and 14.3 along c, with a harmonic mean of 10.8.", "The mean plasma frequency is 5.16 eV for the majority spin and 3.13 eV for the minority spin, which add in squares. In these sums the two spins have 0.14 and 0.30 states per eV and atom, with root-mean-square velocities of 10.5 and 4.42 × 10⁵ m/s. With one relaxation time, the current's spin polarisation is 46%, in favour of the majority spin."]}, "run_times": {"this_property": ["r²SCAN single point with band energies, 5 runs (4 atoms, 3,468 k-points, spin-polarised): from 11 s (bands at 126 k-points) to 15 s (bands at 320 k-points) on 16 vCPUs (AMD EPYC), summing to 69 s.", "BoltzTraP2, band interpolation and Boltzmann transport, 3 runs (4 atoms, 12 bands): from 20 s (126 irreducible k-points) to 28 s (288 irreducible k-points) on 4 vCPUs (AMD EPYC), summing to 75 s.", "Together these used 23 vCPU-minutes."]}}